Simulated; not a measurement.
{"formula": "Tl2Sc2HfTe6", "space_group": "C2/m", "property": "electric field gradients and quadrupole couplings", "method": {"name": "r²SCAN+rVV10", "program": "dft", "known_error": "In our tests on 74 crystals, 83 quadrupole couplings of various elements lay typically 10% from the measured ones, and within 25% four times in five, though small ones can be far off."}, "notes": ["The gradients are for atoms at rest. Vzz is the tensor's principal value of largest size. A coupling is the size of eQVzz/h, for the isotope's tabulated quadrupole moment Q (Stone, IAEA, INDC(NDS)-0833, 2021). A site's number counts its element's sites in the structure's order.", "Spin–orbit coupling is left out, which can move the gradients at and beside Tl, Hf and Te. In our tests it moved some heavy elements' by next to nothing, and Bi's in Bi₂Se₃ by over half.", "We haven't compared a gradient at Tl with measurement, so the known error doesn't cover it.", "The remaining notes are on the crystal's structure and ground state.", "Without spin–orbit coupling, a narrow gap in r²SCAN+rVV10 of a compound of Sb, Te, Hg or Tl can be too wide as well as too narrow.", "With spin–orbit coupling a gap in r²SCAN+rVV10 is usually too narrow, so it needn't be nearer the real one than the gap without."], "caution": "Some of these results are doubtful; see the notes after them.", "structure": {"cell": {"a": 7.162, "b": 12.444, "c": 8.467, "beta": 106.65}, "sites": [["Tl", "4g", 0, 0.1657, 0], ["Sc", "4h", 0, 0.3306, 0.5], ["Hf", "2c", 0, 0, 0.5], ["Te", "4i", 0.2634, 0, 0.2946], ["Te", "8j", 0.2368, 0.1626, 0.707]], "relaxed_in": "r²SCAN+rVV10", "starting_structure": "a calculated one from the Alexandria database"}, "values": {"sites": {"Tl": {"Vzz_1e21_V_per_m2": -5.41, "asymmetry": 0.06}, "Sc": {"Vzz_1e21_V_per_m2": -0.82, "asymmetry": 0.19, "Vzz_axis": "at 55° to its shortest bond (to Te)", "isotope": "45Sc", "quadrupole_coupling_size_MHz": 4.38, "highest_NQR_line_MHz": 0.935}, "Hf": {"Vzz_1e21_V_per_m2": -4.78, "asymmetry": 0.57, "isotope": "177Hf", "quadrupole_coupling_size_MHz": 389, "highest_NQR_line_MHz": 80.6}, "Te1": {"Vzz_1e21_V_per_m2": -3.68, "asymmetry": 0.88}, "Te2": {"Vzz_1e21_V_per_m2": -5.69, "asymmetry": 0.66}}}, "ground_state": {"method": "r²SCAN+rVV10", "program": "dft", "energy_above_hull_meV_per_atom": 16, "magnetic_order": "none"}, "notes_on_the_results": {"notes": ["Where the asymmetry is near 1, Vzz's sign and axis say little."]}, "run_times": {"this_property": ["r²SCAN+rVV10 single point with electric field gradients (11 atoms, 108 k-points): 7 s on 16 vCPUs (AMD EPYC)."]}}